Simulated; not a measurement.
{"formula": "Sn2Se3", "space_group": "P-3m1", "property": "one free layer's structure and bands, and the energy to peel it off the crystal", "method": {"name": "r²SCAN+rVV10", "program": "dft", "known_error": "In our tests its exfoliation energies lay within the wide scatter of measurements for three crystals and 35% under the one measurement for a fourth, and of gapless layers only graphene has been compared, whose work function it put 0.3 eV too low."}, "notes": ["The layer's values leave out spin–orbit coupling.", "The shortest contact between the crystal's layers is Se–Se.", "The layer was relaxed with about 14 Å of vacuum between its images, keeping its symmetry, and wasn't tested for distortions or unstable vibrations. Its cell is converged to about 0.3% by its stress, with any steps made between relaxations in fixed cells.", "The space group and the ground state are the bulk crystal's, as are the sizes of the errors in the later notes, though their warnings about the method hold for the layer too."], "caution": "The crystal's structure or ground state is in some doubt; see the notes after the results.", "structure": {"free_layer": {"layer_group_in_its_standard_setting": "p-3m1", "cell": {"a": 3.979, "b": 3.979, "gamma": 120.0}, "columns": ["element", "x", "y", "height_Å"], "atoms": [["Sn", 0.3333, 0.6667, -1.804], ["Sn", 0.6667, 0.3333, 1.804], ["Se", 0.6667, 0.3333, -3.286], ["Se", 0.0, 0.0, 0.0], ["Se", 0.3333, 0.6667, 3.286]], "relaxed_in": "r²SCAN+rVV10"}, "bulk_crystal": {"cell": {"a": 3.993, "c": 9.462}, "sites": [["Sn", "2d", "1/3", "2/3", 0.1905], ["Se", "1a", 0, 0, 0], ["Se", "2d", "1/3", "2/3", 0.653]], "relaxed_in": "r²SCAN+rVV10", "starting_structure": "a calculated one from the Alexandria database"}}, "values": {"exfoliation_energy_meV_per_Å2": 20.6, "exfoliation_energy_meV_per_atom": 57, "layer_band_gap_eV": 0.0, "layer_states_at_fermi_level_per_eV_per_atom": 0.34, "layer_work_function_eV": 5.08, "layer_magnetic_order": "none", "layer_thickness_between_outermost_nuclei_Å": 6.57, "layer_strain_when_freed_percent": -0.3, "layer_spacing_in_the_crystal_Å": 9.46, "shortest_contact_between_layers_Å": 3.7}, "ground_state": {"method": "r²SCAN+rVV10", "program": "dft", "energy_above_hull_meV_per_atom": 24, "magnetic_order": "none"}, "notes_on_the_results": {"notes": ["The remaining notes are on the crystal's structure and ground state.", "Another structure of this formula, one built by analogy with a form of Sn₂S₃, in space group Pnma, lies 19 meV per atom below the crystal."]}, "run_times": {"this_property": ["r²SCAN+rVV10 single point, 5 runs (5 atoms): from 6 s (196 k-points, cell with vacuum) to 25 s (1,372 k-points) on 4 vCPUs (AMD EPYC), summing to 61 s.", "r²SCAN+rVV10 single point (5 atoms, 1,372 k-points): 13 s on 16 vCPUs (AMD EPYC).", "r²SCAN+rVV10 relaxation in a fixed cell, 3 runs (5 atoms, 196 k-points, cell with vacuum, 5 steps): 4 to 8 s each on 16 vCPUs (AMD EPYC), summing to 19 s.", "r²SCAN+rVV10 single point with band energies (5 atoms, 196 k-points, bands at 115 k-points, cell with vacuum): 6 s on 16 vCPUs (AMD EPYC).", "Together these used 14 vCPU-minutes."]}}